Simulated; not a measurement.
{"material": "amorphous Lu₀.₇Zr₀.₃O₁.₆₅ on monolayer MoSe₂", "family": "amorphous insulators on monolayer channels", "design": {"channel": "MoSe2", "host": "Lu", "guest": "Zr", "share": 0.3, "nitrogen": 0}, "what": "one periodic stack of partly crystallised Lu₀.₇Zr₀.₃O₁.₆₅ and monolayer MoSe₂, with two interfaces", "formula": "Lu30Mo12Zr13H8O75Se24", "method": "A stack is periodic, with one perfect trigonal prismatic sheet of 12 formula units between the two faces of a film of the insulator. The film was melted and quenched alone by the learned potential PET-MAD, with every mass set to 25 u, and four hydrogens on each face, which extra anions balance (two H₂O in an oxide). Restraints kept it within 21 Å, the anions apart, and each hydrogen on an anion near its face. That potential, with D3's dispersion, laid the sheet on the film and set the stack's height. Then r²SCAN+rVV10 relaxed its atoms for up to about eight steps at Γ, and r²SCAN at one other k-point lined up the sheet and the film's middle by the potentials at their atoms. The insulator's edges are medians over 6 cells of the glass alone, which PET-MAD quenched and r²SCAN relaxed. They are from PBE0 with 1/ε∞ of exact exchange, in one snapshot of PET-MAD's zero-point and 300 K vibrations. The sheet is cut from the 2H crystal, as r²SCAN+rVV10 relaxes that. Its edges are the free sheet's in HSE06, each moved as spin–orbit coupling moves r²SCAN's. The code is our DFT code, but for the crystal, the spin–orbit shifts and the glass's ε∞, which are VASP's.", "check_against_measurements": {"summary": "This method failed its check, against 20 barriers for holes by photoemission on MoS₂ and WS₂ of one or more layers. A change of insulator was 1.31 eV off (root mean square), where 0.5 was allowed and predicting no change gives 1.28. The values were 1.0 eV off, and the worst, one each of TiO₂ and ZnO, 2.5 eV. Three changes of channel on silica were 0.95 eV off, against 0.57. Six conduction edges by internal photoemission were from 0.4 eV too low to 1.4 eV too high. These figures are from before hydrogen was tethered to the anions in the melt. The channel's gap, which the barrier for electrons subtracts, is unchecked, as are the density, the permittivity and the bonds.", "properties": {}}, "caveats": ["The barriers rest on the dipoles of the film's faces, which the potential and the assumed amount of hydrogen set, and the standard errors leave that out. The potential feels no long-range field, and nothing keeps a film unpolarised. So a stack's barriers are for the film's middle, between faces whose own can differ by 2 eV. An insulator that is grown on a sheet may meet it quite differently, and its screening of the sheet's gap isn't included.", "A stack has a gap if r²SCAN gives it over 0.3 eV at its one k-point. The others are averaged in, and the mean is unsound if they are the majority.", "By our own rule, a cell is partly crystallised if its cations' strongest Bragg peak is over half a perfect crystal's. Glassy ones have 0.15 to 0.4 of it, and some lie between.", "The hybrid's gaps of these glasses can miss those of real films by about 2 eV either way. Silica's is 9.9 eV against a measured 8.9 (Afanas'ev and Stesmans, 2000).", "The quick quench leaves defects in some films, such as molecules of water, or silicon with under four anions."], "this_stack": {"electron_barrier_ev": 2.989, "hole_barrier_ev": 1.037, "r2scan_gap_at_one_k_point_ev": 1.555}, "mean_of_all_stacks": {"electron_barrier_ev": 2.535, "hole_barrier_ev": 1.491, "percent_with_a_gap": 100.0}, "partly_crystallised": true, "strongest_bragg_peak_of_the_cations": 0.608, "closest_pair_across_without_hydrogen": {"atoms": "Se–O", "angstrom": 2.93}, "hydrogens_on_no_anion": 0, "quench_ps": 15.0, "structure_from_learned_potential": {"lattice_angstrom": [[11.46, 0.0, 0.0], [-5.73, 9.924, 0.0], [0.0, 0.0, 22.761]], "sites_fractional": [["Mo", 0.2044, 0.6913, 0.074], ["Se", 0.8712, 0.3605, 0.0023], ["Se", 0.8741, 0.36, 0.1475], ["Mo", 0.3718, 0.0244, 0.074], ["Se", 0.0379, 0.6917, 0.0015], ["Se", 0.0398, 0.6917, 0.1479], ["Mo", 0.2071, 0.1922, 0.072], ["Se", 0.8725, 0.8557, 0.0041], ["Se", 0.8724, 0.8569, 0.1477], ["Mo", 0.3727, 0.5259, 0.0729], ["Se", 0.0353, 0.1895, 0.0011], ["Se", 0.0444, 0.1965, 0.144], ["Mo", 0.5386, 0.8566, 0.0755], ["Se", 0.2054, 0.5257, 0.0003], ["Se", 0.2056, 0.525, 0.146], ["Mo", 0.539, 0.3596, 0.0733], ["Se", 0.2045, 0.0226, 0.0009], ["Se", 0.2069, 0.0278, 0.1465], ["Mo", 0.7043, 0.6904, 0.0752], ["Se", 0.3731, 0.3601, 0.9993], ["Se", 0.3714, 0.3586, 0.1453], ["Mo", 0.8718, 0.0237, 0.0753], ["Se", 0.5417, 0.6939, 0.0014], ["Se", 0.5359, 0.6887, 0.1474], ["Mo", 0.7069, 0.1933, 0.0754], ["Se", 0.3732, 0.8563, 0.0026], ["Se", 0.3706, 0.8577, 0.147], ["Mo", 0.8725, 0.5264, 0.075], ["Se", 0.5415, 0.1922, 0.0023], ["Se", 0.5378, 0.1927, 0.1468], ["Mo", 0.0399, 0.8576, 0.0752], ["Se", 0.7064, 0.5264, 0.0015], ["Se", 0.7034, 0.5232, 0.1475], ["Mo", 0.0388, 0.3603, 0.073], ["Se", 0.7051, 0.0252, 0.0036], ["Se", 0.7047, 0.0253, 0.1485], ["O", 0.7598, 0.9118, 0.5498], ["Lu", 0.9233, 0.4115, 0.8275], ["O", 0.0361, 0.0567, 0.8204], ["O", 0.383, 0.9115, 0.5008], ["Lu", 0.2382, 0.2598, 0.5948], ["Zr", 0.043, 0.436, 0.5199], ["Lu", 0.2134, 0.5991, 0.381], ["Lu", 0.9271, 0.1489, 0.863], ["O", 0.8129, 0.2268, 0.3117], ["O", 0.2011, 0.4778, 0.458], ["O", 0.9929, 0.1388, 0.5111], ["O", 0.1131, 0.1565, 0.3675], ["O", 0.8074, 0.008, 0.3632], ["Lu", 0.8809, 0.8317, 0.8341], ["O", 0.8969, 0.2298, 0.6697], ["Lu", 0.6099, 0.4683, 0.6516], ["O", 0.7293, 0.5126, 0.5675], ["O", 0.3429, 0.1501, 0.6178], ["Zr", 0.4247, 0.5494, 0.4631], ["Zr", 0.4257, 0.601, 0.6063], ["O", 0.8473, 0.8922, 0.4496], ["O", 0.2562, 0.575, 0.6547], ["O", 0.6196, 0.5962, 0.7305], ["O", 0.9633, 0.2598, 0.4169], ["Lu", 0.8309, 0.625, 0.417], ["Lu", 0.8874, 0.3869, 0.3826], ["Zr", 0.459, 0.1389, 0.6945], ["O", 0.8587, 0.374, 0.4855], ["O", 0.801, 0.9694, 0.6741], ["O", 0.0897, 0.8632, 0.8501], ["O", 0.8945, 0.7962, 0.6033], ["O", 0.3957, 0.4242, 0.6527], ["O", 0.0763, 0.3687, 0.8587], ["Lu", 0.6635, 0.7894, 0.3857], ["Zr", 0.6053, 0.1705, 0.843], ["O", 0.717, 0.1283, 0.5501], ["O", 0.2246, 0.7507, 0.7663], ["Lu", 0.987, 0.9419, 0.3682], ["O", 0.1505, 0.2928, 0.7078], ["Zr", 0.451, 0.9527, 0.4086], ["Lu", 0.0135, 0.678, 0.7437], ["Lu", 0.0178, 0.9574, 0.5187], ["O", 0.2262, 0.1597, 0.5115], ["O", 0.5463, 0.269, 0.5118], ["O", 0.7492, 0.8562, 0.7719], ["O", 0.3426, 0.9493, 0.6645], ["Lu", 0.5521, 0.688, 0.7959], ["O", 0.6054, 0.9336, 0.4461], ["O", 0.4308, 0.0805, 0.7819], ["Zr", 0.6903, 0.997, 0.7408], ["O", 0.9944, 0.4649, 0.7359], ["O", 0.8116, 0.5473, 0.6945], ["O", 0.52, 0.7015, 0.5255], ["O", 0.9795, 0.8542, 0.7291], ["O", 0.7263, 0.3169, 0.7839], ["O", 0.3563, 0.5086, 0.7758], ["O", 0.1586, 0.9029, 0.5556], ["O", 0.6856, 0.6478, 0.8472], ["O", 0.8178, 0.941, 0.8925], ["O", 0.4841, 0.8173, 0.7429], ["Zr", 0.7192, 0.3202, 0.5529], ["O", 0.633, 0.8135, 0.2888], ["O", 0.6224, 0.1094, 0.7023], ["Lu", 0.1624, 0.2562, 0.4476], ["O", 0.913, 0.0588, 0.2629], ["O", 0.6213, 0.284, 0.6347], ["O", 0.5126, 0.3313, 0.73], ["O", 0.7192, 0.4209, 0.3896], ["O", 0.8967, 0.5833, 0.8222], ["O", 0.0969, 0.9231, 0.4375], ["O", 0.7901, 0.234, 0.8797], ["O", 0.4272, 0.1088, 0.4198], ["O", 0.6251, 0.656, 0.6168], ["Lu", 0.6858, 0.4924, 0.7948], ["O", 0.8687, 0.1403, 0.7763], ["O", 0.0831, 0.446, 0.3268], ["Lu", 0.392, 0.8471, 0.8248], ["Lu", 0.0058, 0.0804, 0.7274], ["Zr", 0.711, 0.0299, 0.2937], ["O", 0.5396, 0.9861, 0.3288], ["Lu", 0.283, 0.4614, 0.8614], ["Lu", 0.7875, 0.3282, 0.6931], ["Zr", 0.3403, 0.3425, 0.7413], ["O", 0.1081, 0.7284, 0.6584], ["O", 0.9099, 0.4256, 0.603], ["Lu", 0.8194, 0.0674, 0.4578], ["Lu", 0.558, 0.908, 0.5424], ["O", 0.8137, 0.7439, 0.3524], ["Zr", 0.3142, 0.7684, 0.685], ["O", 0.2354, 0.1154, 0.7295], ["O", 0.3465, 0.453, 0.5435], ["O", 0.3789, 0.3753, 0.4239], ["Zr", 0.7326, 0.7208, 0.5371], ["O", 0.4309, 0.6655, 0.3957], ["Lu", 0.149, 0.9451, 0.6481], ["Lu", 0.525, 0.3153, 0.4248], ["O", 0.3916, 0.0187, 0.8831], ["Lu", 0.0083, 0.2372, 0.3233], ["Lu", 0.3553, 0.081, 0.5278], ["Lu", 0.1463, 0.7824, 0.4729], ["Lu", 0.2431, 0.0733, 0.8221], ["Lu", 0.9499, 0.6379, 0.59], ["O", 0.3116, 0.2892, 0.8318], ["O", 0.4011, 0.6813, 0.8622], ["Lu", 0.8842, 0.105, 0.5974], ["O", 0.6064, 0.9969, 0.8256], ["O", 0.9098, 0.7145, 0.5023], ["O", 0.4602, 0.7961, 0.6205], ["O", 0.0165, 0.597, 0.4112], ["O", 0.1244, 0.8795, 0.3179], ["Lu", 0.7834, 0.7749, 0.6858], ["Zr", 0.0769, 0.4012, 0.6717], ["O", 0.1058, 0.6227, 0.5357], ["O", 0.0582, 0.0735, 0.6252], ["O", 0.2647, 0.8047, 0.3905], ["O", 0.0869, 0.3393, 0.5858], ["O", 0.5766, 0.3349, 0.8661], ["O", 0.638, 0.6124, 0.4541], ["H", 0.692, 0.7851, 0.2718], ["H", 0.1149, 0.8381, 0.2802], ["H", 0.1791, 0.8544, 0.3434], ["H", 0.9389, 0.0606, 0.2226], ["H", 0.4957, 0.3317, 0.8818], ["H", 0.097, 0.7966, 0.8728], ["H", 0.7253, 0.8932, 0.9057], ["H", 0.3777, 0.0021, 0.9247]]}, "structure_after_r2scan": {"lattice_angstrom": [[11.46, 0.0, 0.0], [-5.73, 9.924, 0.0], [0.0, 0.0, 22.761]], "sites_fractional": [["Mo", 0.2419, 0.7043, 0.0751], ["Se", 0.9077, 0.3729, 0.0022], ["Se", 0.91, 0.3736, 0.1492], ["Mo", 0.4092, 0.0385, 0.0754], ["Se", 0.0752, 0.7055, 0.0023], ["Se", 0.0761, 0.7044, 0.1489], ["Mo", 0.243, 0.2063, 0.0744], ["Se", 0.9107, 0.8714, 0.0034], ["Se", 0.9079, 0.8686, 0.1489], ["Mo", 0.4091, 0.5386, 0.0738], ["Se", 0.0727, 0.2034, 0.0018], ["Se", 0.0787, 0.2087, 0.147], ["Mo", 0.5747, 0.8701, 0.0759], ["Se", 0.2406, 0.5373, 0.0012], ["Se", 0.2427, 0.5379, 0.1476], ["Mo", 0.5756, 0.372, 0.0741], ["Se", 0.2402, 0.0377, 0.0029], ["Se", 0.2435, 0.0406, 0.1486], ["Mo", 0.7415, 0.7042, 0.075], ["Se", 0.4091, 0.372, 0.0004], ["Se", 0.4095, 0.3728, 0.1471], ["Mo", 0.9087, 0.0373, 0.0764], ["Se", 0.5769, 0.7063, 0.0012], ["Se", 0.5737, 0.7023, 0.148], ["Mo", 0.7425, 0.2076, 0.0764], ["Se", 0.4095, 0.8701, 0.0029], ["Se", 0.4077, 0.8708, 0.1486], ["Mo", 0.9087, 0.5387, 0.0756], ["Se", 0.5768, 0.2047, 0.0022], ["Se", 0.5746, 0.2065, 0.1486], ["Mo", 0.0761, 0.8714, 0.0764], ["Se", 0.743, 0.5389, 0.0012], ["Se", 0.7407, 0.5373, 0.148], ["Mo", 0.0743, 0.3724, 0.0747], ["Se", 0.7423, 0.0405, 0.0046], ["Se", 0.7401, 0.0382, 0.1491], ["O", 0.7562, 0.9065, 0.5492], ["Lu", 0.9102, 0.4053, 0.8269], ["O", 0.02, 0.0538, 0.8218], ["O", 0.3777, 0.9184, 0.4966], ["Lu", 0.2231, 0.2585, 0.5935], ["Zr", 0.0317, 0.4326, 0.5171], ["Lu", 0.2054, 0.5969, 0.3799], ["Lu", 0.9062, 0.1392, 0.864], ["O", 0.8078, 0.224, 0.3076], ["O", 0.1949, 0.4772, 0.4574], ["O", 0.989, 0.1426, 0.5122], ["O", 0.1131, 0.1605, 0.3682], ["O", 0.8073, 0.0143, 0.3611], ["Lu", 0.8691, 0.8257, 0.834], ["O", 0.8877, 0.2261, 0.6698], ["Lu", 0.5955, 0.4611, 0.6515], ["O", 0.7132, 0.5057, 0.5667], ["O", 0.3287, 0.1536, 0.6219], ["Zr", 0.4206, 0.5509, 0.4625], ["Zr", 0.4134, 0.5991, 0.6063], ["O", 0.8486, 0.903, 0.4451], ["O", 0.2475, 0.5745, 0.6569], ["O", 0.6046, 0.5905, 0.7319], ["O", 0.9604, 0.2638, 0.4152], ["Lu", 0.827, 0.6307, 0.4172], ["Lu", 0.8779, 0.3859, 0.3805], ["Zr", 0.4434, 0.1332, 0.6952], ["O", 0.8448, 0.3653, 0.4838], ["O", 0.7855, 0.9647, 0.6753], ["O", 0.0756, 0.8667, 0.86], ["O", 0.8863, 0.7901, 0.6082], ["O", 0.3806, 0.4206, 0.6533], ["O", 0.0598, 0.3583, 0.862], ["Lu", 0.6579, 0.7937, 0.3841], ["Zr", 0.5907, 0.1676, 0.8432], ["O", 0.7075, 0.1232, 0.5509], ["O", 0.211, 0.7536, 0.7662], ["Lu", 0.9831, 0.9453, 0.3654], ["O", 0.1364, 0.2933, 0.7096], ["Zr", 0.4483, 0.9479, 0.4031], ["Lu", 0.9976, 0.6688, 0.7423], ["Lu", 0.007, 0.9545, 0.5151], ["O", 0.2223, 0.1558, 0.5114], ["O", 0.5346, 0.2487, 0.5064], ["O", 0.7339, 0.8535, 0.7746], ["O", 0.3262, 0.9475, 0.6612], ["Lu", 0.5379, 0.6818, 0.7971], ["O", 0.6029, 0.9321, 0.4448], ["O", 0.4137, 0.0724, 0.7825], ["Zr", 0.6736, 0.9903, 0.7418], ["O", 0.9808, 0.4602, 0.7357], ["O", 0.7944, 0.5377, 0.6957], ["O", 0.5102, 0.6997, 0.5265], ["O", 0.9638, 0.8458, 0.7328], ["O", 0.7144, 0.3123, 0.784], ["O", 0.3416, 0.5007, 0.7779], ["O", 0.1466, 0.899, 0.556], ["O", 0.673, 0.6429, 0.8481], ["O", 0.8051, 0.9301, 0.8972], ["O", 0.4695, 0.8125, 0.7439], ["Zr", 0.7064, 0.3131, 0.5514], ["O", 0.6499, 0.812, 0.2839], ["O", 0.6073, 0.1042, 0.7038], ["Lu", 0.1607, 0.2588, 0.448], ["O", 0.9248, 0.0573, 0.2644], ["O", 0.6046, 0.2743, 0.6331], ["O", 0.4982, 0.3257, 0.7304], ["O", 0.7154, 0.4275, 0.389], ["O", 0.8867, 0.5801, 0.8233], ["O", 0.0861, 0.9137, 0.4351], ["O", 0.7736, 0.2328, 0.8825], ["O", 0.4476, 0.1145, 0.3952], ["O", 0.612, 0.6508, 0.6183], ["Lu", 0.6726, 0.4868, 0.7948], ["O", 0.8523, 0.1392, 0.7778], ["O", 0.0766, 0.4473, 0.3238], ["Lu", 0.3782, 0.8433, 0.8253], ["Lu", 0.9912, 0.0834, 0.7282], ["Zr", 0.7136, 0.0259, 0.29], ["O", 0.5383, 0.9539, 0.3254], ["Lu", 0.2676, 0.4527, 0.8625], ["Lu", 0.7732, 0.32, 0.6922], ["Zr", 0.3254, 0.3373, 0.7402], ["O", 0.0947, 0.7217, 0.6579], ["O", 0.894, 0.4193, 0.6021], ["Lu", 0.8165, 0.0721, 0.4561], ["Lu", 0.5493, 0.9058, 0.5398], ["O", 0.8103, 0.746, 0.3506], ["Zr", 0.3015, 0.7679, 0.684], ["O", 0.2186, 0.1135, 0.7317], ["O", 0.3385, 0.4512, 0.5429], ["O", 0.3763, 0.3752, 0.4253], ["Zr", 0.7206, 0.7136, 0.5392], ["O", 0.4249, 0.6664, 0.3951], ["Lu", 0.1247, 0.9368, 0.649], ["Lu", 0.5187, 0.3084, 0.4207], ["O", 0.3819, 0.0155, 0.8845], ["Lu", 0.0057, 0.2385, 0.3234], ["Lu", 0.3456, 0.0772, 0.5386], ["Lu", 0.1471, 0.7847, 0.4724], ["Lu", 0.227, 0.0676, 0.8229], ["Lu", 0.9374, 0.6318, 0.5891], ["O", 0.3009, 0.2834, 0.8348], ["O", 0.3856, 0.6756, 0.8638], ["Lu", 0.8712, 0.099, 0.5974], ["O", 0.5929, 0.9931, 0.8275], ["O", 0.896, 0.7145, 0.5041], ["O", 0.446, 0.7951, 0.6189], ["O", 0.0113, 0.5925, 0.4116], ["O", 0.1076, 0.8672, 0.3126], ["Lu", 0.7693, 0.7702, 0.6876], ["Zr", 0.0649, 0.4012, 0.6706], ["O", 0.093, 0.6187, 0.5344], ["O", 0.0449, 0.0731, 0.6272], ["O", 0.2576, 0.8038, 0.388], ["O", 0.0795, 0.3448, 0.5851], ["O", 0.552, 0.3268, 0.8643], ["O", 0.6346, 0.622, 0.4534], ["H", 0.7169, 0.7861, 0.2757], ["H", 0.0558, 0.7852, 0.2906], ["H", 0.1652, 0.85, 0.3402], ["H", 0.9567, 0.0452, 0.2273], ["H", 0.461, 0.3142, 0.8639], ["H", 0.0809, 0.7894, 0.8724], ["H", 0.7086, 0.8834, 0.9022], ["H", 0.369, 0.0032, 0.9263]]}, "definitions": "The barrier for holes is the channel's valence edge less the insulator's, and that for electrons is the insulator's conduction edge less the channel's. By our own rule, the glass's valence edge passes over one filled level for every 20 anions, which in oxides usually puts it 0.2 to 0.7 eV under the highest, and with nitrogen can put it further. Its conduction edge passes over up to as many empty levels that are spread over fewer than ten atoms.", "run_times": ["r²SCAN and HSE06 on the channel in our DFT code, 2 runs (3 to 12 atoms): 10 to 58 s each on 16 vCPUs (AMD EPYC).", "melt, quench and vibrations of the glass with PET-MAD, 6 runs (98 atoms): 1,719 to 1,880 s each on 4 vCPUs (AMD EPYC).", "r²SCAN relaxation of the glass in our DFT code, 6 runs (98 atoms): 248 to 1,108 s each on 16 vCPUs (AMD EPYC, Intel Xeon).", "levels of the glass in our DFT code, once with HSE06 and twice with dielectric-dependent PBE0, 6 runs (98 atoms): 368 to 1,515 s each on 16 vCPUs (AMD EPYC, Intel Xeon).", "melt and quench of the film with PET-MAD, 16 runs (126 atoms): 690 to 2,438 s each on 4 vCPUs (AMD EPYC, Intel Xeon).", "relaxation of the sheet on the film with PET-MAD and D3, 16 runs (162 atoms): 338 to 727 s each on 4 vCPUs (AMD EPYC).", "r²SCAN+rVV10 relaxation of the stack in our DFT code, 16 runs (162 atoms): 112 to 568 s each on 16 vCPUs (AMD EPYC, Intel Xeon)."]}